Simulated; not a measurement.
{"material": "amorphous Al₅₉Si₂₇Ti₁₄ oxide", "family": "amorphous high-κ oxides", "design": {"base": "Al", "second": "Si", "second_percent": 27, "third": "Ti", "third_percent": 14, "fourth": null, "fourth_percent": 0, "nitrogen": 0}, "nominal_atomic_percent": {"Al": 21.81, "O": 63.03, "Si": 9.98, "Ti": 5.18}, "method": "One cell of this glass, which learned potentials quenched from the melt and DFT then relaxed. One cell's values scatter about the glass's. Springs kept the hot anions from pairing. So fast a quench leaves more disorder than a real glass has, and the composition may really crystallise or unmix. VASP then calculated the cells in r²SCAN+rVV10 at one k-point, without spin. A cell counts as relaxed if no force is over 0.15 eV/Å. A learned potential proposes how the ions follow a strain or a field, and directions in which it slides are pinned. That can leave one cell's modulus a fifth too high. The moduli are Voigt's averages, an upper bound. Neighbours are counted within 1.32 times the cation's usual distance to its three nearest anions, and their means are over the cations. The mean bond length averages each kind of bond's median. The formation energy is from the elements' crystals and molecules, whose runs had their own cutoff and k-meshes, with no correction. The electrons' responses are plain r²SCAN's. The spectrum is of independent electrons on a finer mesh, with the empty bands raised by HSE06's shift. Tauc's line is fitted where α is 30,000 to 200,000 per cm, and no gap is given where it ends well below the cells' lowest transitions. The index is at 633 nm, from ε∞ in a finite field, with that spectrum's dispersion.", "check_against_measurements": {"summary": "Against measurements on dense films and bulk glasses of oxides and oxynitrides, this method's mean error, and its root-mean-square error in a change, were: density 1% low and 5% (45 cases); Young's modulus 18% low and 21% (29 cases); index 1% high and 3% (34 cases); dielectric constant κ 3% low and 37% (76 cases); Tauc gap 13% low and 23% (31 cases, and 1 with no value). Over amorphous materials of all sorts, they were 1% high and 2% for 50 bond lengths, and 1% high and 13% for 53 coordination numbers. No formation energy or thermal conductivity was compared.", "properties": {"density": {"bar": "met", "least_change_taken_as_resolved": "12%"}, "Young's modulus": {"bar": "missed, with an error in a change of 21% (23% among films), against a bar of 11% and 64% for predicting no change", "least_change_taken_as_resolved": "26%"}, "refractive index": {"bar": "missed, with an error in a change of 4.1% among films, against a bar of 3.5% and 19% for predicting no change", "least_change_taken_as_resolved": "7%"}, "dielectric constant κ": {"bar": "missed, with an error in a change of 37% (45% among films), against a bar of 15% and 90% for predicting no change", "least_change_taken_as_resolved": "57%"}, "Tauc gap": {"bar": "missed, with an error in a change of 23%, against a bar of 9% and 39% for predicting no change", "least_change_taken_as_resolved": "26%"}, "mean bond length": {"bar": "missed, with an error in a change of 2.7% among films, against a bar of 2% and 22% for predicting no change", "least_change_taken_as_resolved": "4%"}, "mean coordination number": {"bar": "missed, with an error in a change of 13% (15% among films), against a bar of 10% and 69% for predicting no change", "least_change_taken_as_resolved": "17%"}}}, "atoms_in_the_cell": {"Al": 22, "O": 63, "Si": 10, "Ti": 5}, "density_g_per_cm3": 3.072, "youngs_modulus_gpa": 119.903, "mean_coordination": 4.622, "mean_bond_length_angstrom": 1.793, "formation_energy_ev_per_atom": -3.12, "static_dielectric_constant": 9.165, "refractive_index": 1.736, "tauc_gap_ev": 4.277, "bulk_modulus_gpa": 82.454, "shear_modulus_gpa": 47.67, "electronic_dielectric_constant": 2.943, "hse06_gap_between_levels_at_gamma_ev": 3.991, "failures": [], "structure_from_the_learned_potential": {"cubic_cell_side_angstrom": 10.495, "positions_angstrom": {"Al": [[5.0, 1.385, 2.127], [5.848, 3.305, 0.285], [7.013, 2.664, 7.897], [3.059, 4.383, 9.194], [2.039, 5.572, 1.164], [1.134, 7.659, 5.543], [6.496, 7.483, 4.101], [4.16, 7.252, 6.579], [4.098, 9.504, 8.782], [1.551, 0.395, 8.989], [0.386, 1.148, 0.928], [5.605, 3.859, 5.908], [8.802, 3.503, 10.364], [1.961, 7.571, 8.912], [2.835, 2.462, 1.197], [0.623, 1.753, 5.941], [10.311, 6.882, 0.527], [4.596, 4.675, 2.854], [10.293, 3.667, 2.101], [5.047, 8.888, 1.45], [6.605, 1.185, 4.86], [9.075, 9.592, 10.039]], "O": [[5.577, 7.454, 0.666], [7.932, 6.432, 0.609], [7.821, 8.568, 3.991], [0.778, 5.93, 5.433], [4.823, 4.611, 9.445], [8.635, 0.02, 1.113], [5.899, 4.686, 1.546], [6.701, 2.043, 1.599], [7.823, 0.827, 3.606], [4.323, 9.868, 0.033], [5.033, 7.981, 3.237], [3.005, 7.536, 5.285], [2.179, 9.314, 9.638], [6.59, 4.369, 7.377], [0.642, 1.114, 7.63], [8.496, 4.284, 1.59], [4.507, 2.272, 0.511], [6.507, 6.585, 8.871], [10.038, 8.556, 5.682], [9.679, 2.423, 0.86], [2.84, 2.916, 8.348], [9.898, 7.901, 9.575], [4.6, 5.634, 7.07], [8.57, 1.933, 8.167], [2.352, 3.97, 4.596], [3.211, 8.664, 1.769], [7.178, 6.118, 3.253], [0.427, 3.52, 6.304], [9.55, 6.087, 7.539], [10.445, 0.274, 9.903], [3.368, 0.67, 2.036], [3.599, 7.869, 8.15], [7.21, 3.416, 9.687], [10.127, 10.117, 3.516], [5.186, 4.67, 4.464], [1.066, 7.939, 7.395], [1.646, 6.908, 0.091], [3.262, 0.459, 7.989], [5.6, 9.441, 7.881], [6.814, 2.516, 5.955], [1.221, 2.456, 2.005], [2.621, 4.148, 0.381], [7.033, 10.243, 5.838], [6.037, 10.248, 2.013], [5.684, 7.86, 5.762], [2.153, 1.15, 0.01], [10.019, 4.179, 9.27], [1.386, 8.196, 3.652], [7.829, 8.015, 6.992], [1.997, 1.334, 4.99], [0.325, 5.322, 1.456], [3.238, 5.904, 2.506], [9.532, 0.904, 5.903], [7.481, 8.829, 9.988], [4.187, 2.638, 6.214], [1.176, 10.052, 1.578], [10.016, 8.023, 1.787], [9.1, 9.834, 8.109], [5.462, 1.938, 8.312], [3.823, 3.105, 2.678], [1.917, 5.552, 8.432], [5.076, 1.418, 4.005], [10.275, 3.935, 3.826]], "Si": [[5.67, 5.371, 8.28], [7.396, 5.436, 1.842], [3.969, 1.944, 7.752], [0.4, 9.04, 2.621], [7.467, 0.626, 2.004], [6.878, 7.402, 10.238], [0.829, 4.426, 4.909], [6.559, 8.957, 6.731], [2.774, 10.112, 0.837], [9.481, 0.79, 7.569]], "Ti": [[8.863, 9.746, 4.748], [3.33, 2.398, 4.481], [3.236, 7.62, 3.32], [0.261, 4.843, 7.816], [9.572, 7.934, 7.571]]}}, "structure_relaxed_by_dft": {"cubic_cell_side_angstrom": 10.467, "positions_angstrom": {"Al": [[4.986, 1.382, 2.121], [5.844, 3.282, 0.296], [7.002, 2.667, 7.867], [3.047, 4.373, 9.17], [2.023, 5.56, 1.169], [1.131, 7.64, 5.519], [6.482, 7.454, 4.104], [4.144, 7.222, 6.561], [4.093, 9.471, 8.765], [1.561, 0.395, 8.953], [0.378, 1.139, 0.915], [5.586, 3.873, 5.895], [8.779, 3.5, 10.325], [1.959, 7.538, 8.891], [2.823, 2.458, 1.194], [0.614, 1.745, 5.911], [10.254, 6.848, 0.533], [4.578, 4.673, 2.842], [10.249, 3.646, 2.1], [5.037, 8.853, 1.456], [6.596, 1.197, 4.847], [9.051, 9.561, 10.015]], "O": [[5.555, 7.413, 0.668], [7.926, 6.407, 0.598], [7.795, 8.555, 3.977], [0.765, 5.921, 5.401], [4.805, 4.607, 9.429], [8.639, 0.01, 1.12], [5.882, 4.673, 1.545], [6.694, 2.039, 1.583], [7.812, 0.833, 3.598], [4.325, 9.837, 0.038], [5.027, 7.96, 3.225], [2.991, 7.515, 5.271], [2.189, 9.287, 9.608], [6.587, 4.369, 7.361], [0.65, 1.098, 7.595], [8.473, 4.259, 1.593], [4.495, 2.259, 0.508], [6.49, 6.582, 8.837], [10.018, 8.54, 5.665], [9.644, 2.408, 0.841], [2.827, 2.904, 8.328], [9.855, 7.871, 9.55], [4.583, 5.597, 7.037], [8.559, 1.948, 8.168], [2.346, 3.965, 4.574], [3.197, 8.634, 1.761], [7.181, 6.108, 3.252], [0.439, 3.507, 6.295], [9.534, 6.064, 7.5], [10.421, 0.27, 9.851], [3.354, 0.664, 2.041], [3.602, 7.831, 8.139], [7.186, 3.429, 9.658], [10.105, 10.109, 3.518], [5.174, 4.683, 4.447], [1.063, 7.924, 7.376], [1.624, 6.888, 0.092], [3.261, 0.449, 7.956], [5.598, 9.415, 7.873], [6.795, 2.523, 5.944], [1.209, 2.445, 1.998], [2.602, 4.137, 0.38], [7.007, 10.224, 5.819], [6.028, 10.219, 2.008], [5.661, 7.836, 5.749], [2.147, 1.147, 0.007], [10.012, 4.194, 9.27], [1.381, 8.178, 3.635], [7.816, 7.986, 6.939], [1.995, 1.317, 4.972], [0.314, 5.304, 1.473], [3.224, 5.89, 2.498], [9.49, 0.906, 5.896], [7.45, 8.819, 9.975], [4.17, 2.638, 6.193], [1.163, 10.02, 1.56], [9.969, 7.997, 1.789], [9.049, 9.805, 8.088], [5.455, 1.935, 8.291], [3.813, 3.098, 2.668], [1.921, 5.548, 8.399], [5.069, 1.423, 3.992], [10.226, 3.885, 3.832]], "Si": [[5.655, 5.358, 8.26], [7.379, 5.416, 1.843], [3.963, 1.938, 7.726], [0.386, 9.021, 2.612], [7.459, 0.625, 1.998], [6.86, 7.384, 10.212], [0.817, 4.414, 4.896], [6.543, 8.933, 6.71], [2.766, 10.083, 0.828], [9.457, 0.79, 7.569]], "Ti": [[8.838, 9.725, 4.746], [3.316, 2.392, 4.459], [3.228, 7.607, 3.317], [0.271, 4.828, 7.797], [9.552, 7.911, 7.551]]}}, "run_times": ["melt and quench on the learned potential PET-MAD-S 1.6 (with VASP's single points, to correct its pressure), 6 runs (100 to 103 atoms): 5,352 to 9,787 s each on 4 vCPUs (AMD EPYC, Intel Xeon).", "r²SCAN+rVV10 relaxation in VASP, 6 runs (100 to 103 atoms): 242 to 1,423 s each on 16 vCPUs (AMD EPYC).", "r²SCAN response to a field in VASP, 4 runs (100 to 103 atoms): 609 to 1,912 s each on 16 vCPUs (AMD EPYC, Intel Xeon).", "r²SCAN+rVV10 force constants in VASP, 4 runs (100 to 103 atoms): 628 to 725 s each on 16 vCPUs (AMD EPYC, Intel Xeon).", "r²SCAN+rVV10 elastic constants in VASP, 6 runs (100 to 103 atoms): 749 to 1,285 s each on 16 vCPUs (AMD EPYC).", "HSE06 levels in VASP, 4 runs (100 to 103 atoms): 128 to 176 s each on 16 vCPUs (AMD EPYC).", "r²SCAN optical spectrum in VASP, 4 runs (100 to 103 atoms): 438 to 747 s each on 16 vCPUs (AMD EPYC, Intel Xeon)."]}